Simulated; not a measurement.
{"formula": "CsCaTiCl6", "space_group": "C2", "property": "Bader charges", "method": {"name": "r²SCAN+U+rVV10 (U = 1.4 eV on Ti), with Bader's analysis of the density", "program": "our DFT code", "known_error": "In our tests on over 100 crystals, our DFT code's and VASP's mean charges of an element differed by 0.01 e in the median, and by about 0.3 e at most, in perchlorates, where our DFT code's match a calculation with all the electrons."}, "notes": ["A Bader charge is not an oxidation state: in a salt it's usually smaller, and in an alloy it also counts how the atoms share the space.", "Our own script averages the atoms' charges, and gives any maximum of the density on a bond between two like atoms of a non-metal or metalloid to those atoms.", "The remaining notes are on the crystal's structure and ground state.", "The crystal's structure is within 0.1 Å of space group P312.", "In our tests on five chlorides and bromides, the gap in r²SCAN with a U was up to 1.5 eV too narrow.", "r²SCAN+U+rVV10 can choose the wrong magnetic order, or give one to a crystal that really has none.", "A U can give moments to a compound with one d electron that really has none, as it does the metal SrVO₃, and VO₂, whose ions really pair.", "With a U, an order of the d orbitals can distort a crystal far more than it really does."], "caution": "The crystal's structure or ground state is in some doubt; see the notes after the results.", "structure": {"cell": {"a": 6.774, "b": 11.6, "c": 7.604, "beta": 90.42}, "sites": [["Cs", "2a", 0, 0, 0], ["Ca", "2b", 0, 0.6684, 0.5], ["Ti", "2b", 0, 0.3325, 0.5], ["Cl", "4c", 0.1337, 0.4854, 0.6885], ["Cl", "4c", 0.163, 0.1932, 0.6902], ["Cl", "4c", 0.2068, 0.8252, 0.6894]], "relaxed_in": "r²SCAN+U+rVV10 (U = 1.4 eV on Ti)", "starting_structure": "a calculated one from the Alexandria database"}, "values": {"mean_charges_e": {"Cs": 0.9, "Ca": 1.59, "Ti": 1.94, "Cl": -0.74}, "mean_basin_volumes_Å3": {"Cs": 38.9, "Ca": 13.1, "Ti": 9.6, "Cl": 33.8}}, "ground_state": {"method": "r²SCAN+U+rVV10", "program": "our DFT code", "energy_above_hull_meV_per_atom": 51, "magnetic_order": "ferromagnetic", "kind_of_order_is_decided_in_this_method": false}, "notes_on_the_results": {"notes": ["The basins leave out 12% of the cell, where the density is under 0.001 electrons per bohr³.", "The remaining notes are on the crystal's structure and ground state.", "The crystal's relaxation began in space group P312 with 9 atoms in the primitive cell, and didn't keep that symmetry.", "The magnetic order is undecided, since the lowest states are too close to rank with confidence."]}, "run_times": {"this_property": ["Our DFT code, r²SCAN+U+rVV10 single point with Bader charges (9 atoms, 144 k-points, spin-polarised): 51 s on 16 vCPUs (Intel Xeon)."]}}